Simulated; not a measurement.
{"formula": "Zr3TiZn2", "space_group": "Cmmm", "property": "magnetic ground state among collinear orders", "method": {"name": "r²SCAN", "program": "dft", "known_error": "On metals with no moment on V to Ni or in an f shell in our tests, it told rightly whether a magnet has a net moment or is an antiferromagnet in 4 of 7, gave moments to 7 of 18 that have no magnetic order, and made weak magnets' moments several times too large. Its competing phases and elements may have used any of our builds. Put on one zero, their energies agreed within 0.13 meV per atom in nine of ten, but about one magnetic run in fifty ended in another state."}, "notes": ["The moments are spins alone, and a site's is that within a sphere whose radius is about 0.4 of its atom's shortest bond.", "r²SCAN can give a metal moments that are too large, or that the real one lacks, and can choose the wrong order."], "caution": "Some of these results are doubtful; see the notes after them.", "values": {"magnetic_order": "antiferromagnetic", "kind_of_order_is_decided_in_this_method": true, "net_moment_μB_per_formula_unit": 0.0, "site_moments_μB": {"Ti": [1.45, -1.45], "Zn": [0.04, -0.04]}, "list_of_orders": [{"order": "the ground state's order (spins opposed in all of the Ti–Ti pairs at 3.48 Å and all at 7.45 Å)", "energy_meV_per_magnetic_atom": -45}, {"order": "spins opposed in all of the Ti–Ti pairs at 3.48 Å and half at 7.45 Å", "energy_meV_per_magnetic_atom": -44}, {"order": "spins opposed in all of the Ti–Ti pairs at 3.48 Å and none at 7.45 Å", "energy_meV_per_magnetic_atom": -41}, {"order": "spins opposed in half of the Ti–Ti pairs at 3.48 Å and none at 7.45 Å", "energy_meV_per_magnetic_atom": -35}, {"order": "parallel spins", "energy_meV_per_magnetic_atom": 0}]}, "structure": {"cell": {"a": 4.721, "b": 14.506, "c": 3.366}, "sites": [["Zr", "2a", 0, 0, 0], ["Zr", "4i", 0, 0.3278, 0], ["Ti", "2c", 0.5, 0, 0.5], ["Zn", "4j", 0, 0.1586, 0.5]], "relaxed_in": "r²SCAN", "starting_structure": "a calculated one from the Alexandria database"}, "ground_state": {"method": "r²SCAN", "program": "dft", "energy_above_hull_meV_per_atom": 26}, "notes_on_the_results": {"notes": ["By their coarse meshes of k-points, the list's energies can be several meV off.", "Spins are opposed in all of the Ti–Ti pairs at 3.37 Å and in none at 4.72 Å.", "This is the lowest state found from 11 collinear starts. The list's distances and energies, per Ti, are from rougher runs with fewer k-points, on the structure relaxed from parallel spins. With the two compared states relaxed and with the full k-points, this state lies 83 meV per Ti below parallel spins. The list leaves out further states, from −33 up."]}}